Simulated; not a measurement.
{"formula": "Pd2TiAl", "space_group": "Fm-3m", "property": "phonon-limited electrical resistivity", "method": {"name": "An attempt at harmonic phonons and their coupling to the electrons by linear response in r²SCAN, without spin–orbit coupling", "program": "dft", "known_error": "In our tests, several metals that have been made had an imaginary phonon in PBEsol, and of the 48 that didn't, three had one in r²SCAN."}, "values": {"resistivity_300K_microohm_cm": null}, "structure": {"cell": {"a": 6.211}, "sites": [["Pd", "8c", 0.25, 0.25, 0.25], ["Ti", "4a", 0, 0, 0], ["Al", "4b", 0.5, 0.5, 0.5]], "relaxed_in": "r²SCAN", "starting_structure": "a calculated one from the Materials Cloud three-dimensional crystals database, as copied in the data set Massive Atomic Diversity"}, "ground_state": {"method": "r²SCAN", "program": "dft", "energy_above_hull_meV_per_atom": 0, "magnetic_order": "none"}, "notes_on_the_results": {"notes": ["No value is given. In r²SCAN it has an imaginary harmonic phonon, of 4.2i meV at q = (0.5, 0.5, 0) in the reciprocal axes of the cell that is given. The crystal may distort, or be held by its atoms' own motion, or the functional may be wrong. A mode this small can also come from too few k-points. In that phonon, Pd has 63% of the atoms' mean square displacement, Al 19% and Ti 18%. Of the mean square motion between Pd and its nearest neighbours (Ti and Al), 2% is along the bonds and the rest across them. There were 2 runs, in which the phonons' mesh, the k-points and the Fermi surface's mesh stood for supercells of the following widths. At 13, 40 and 97 Å, some phonons came out imaginary between the calculated wavevectors. At 18, 35 and 114 Å, a calculated phonon was imaginary, at 4.2i meV."]}, "run_times": {"this_property": ["r²SCAN single point (4 atoms, 6×6×6 k-mesh): 5 s on 4 vCPUs (AMD EPYC).", "r²SCAN relaxation, 2 runs (4 atoms): 5 s (9×9×9 k-mesh, 3 steps) and 9 s (15×15×15 k-mesh, 2 steps) on 4 vCPUs (AMD EPYC).", "r²SCAN DFPT electron–phonon coupling with its ground state, Boltzmann resistivity and Eliashberg equations, completed despite an imaginary phonon (4 atoms, 9×9×9 k-mesh, 3×3×3 q-mesh, 22×22×22 fine k- and q-mesh): 7.0 min on 16 vCPUs (AMD EPYC).", "r²SCAN DFPT electron–phonon coupling with its ground state, Boltzmann resistivity and Eliashberg equations, stopped early after an imaginary phonon (4 atoms, 8×8×8 k-mesh, 4×4×4 q-mesh): 52 s on 16 vCPUs (AMD EPYC).", "Together these used 2.1 vCPU-hours."]}}